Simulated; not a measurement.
{"formula": "VS2", "space_group": "P6_3/mmc", "property": "band gap", "method": {"name": "HSE06, without phonons or spin–orbit coupling", "program": "dft", "known_error": "In our tests HSE06 left no gap in two magnets that are measured to have one of about 1 eV or more."}, "notes": ["The calculation keeps the crystal's symmetry, so it could miss a gap that needs orbitals or charges to order, or atoms to pair.", "The remaining notes are on the crystal's structure and ground state.", "Without a U, r²SCAN+rVV10 can turn an insulating sulfide or selenide with moments into a metal, as r²SCAN did GaV₄S₈ in our tests, though most such metals had no gap in HSE06 either.", "r²SCAN+rVV10 can give a metal moments that are too large, or that the real one lacks, and can choose the wrong order."], "caution": "The crystal's structure or ground state is in some doubt; see the notes after the results.", "values": {"band_gap_eV": 0.0}, "structure": {"cell": {"a": 3.203, "c": 23.602}, "sites": [["V", "2a", 0, 0, 0], ["V", "2b", 0, 0, 0.25], ["S", "4f", "1/3", "2/3", 0.0612], ["S", "4f", "1/3", "2/3", 0.6877]], "relaxed_in": "r²SCAN+rVV10", "starting_structure": "a guess, made by putting other elements into a known structure and scaling its cell"}, "ground_state": {"method": "r²SCAN+rVV10", "program": "dft", "energy_above_hull_meV_per_atom": 22, "band_gap_eV": 0.0, "magnetic_order": "ferromagnetic", "kind_of_order_is_decided_in_this_method": false}, "notes_on_the_results": {"notes": ["The valence and conduction bands overlap, by at least 0.25 eV.", "It isn't counted as a half-metal in HSE06: the majority spin has a gap of 0.35 eV, but the Fermi level lies at or beyond its upper edge.", "The remaining notes are on the crystal's structure and ground state.", "Another structure of this formula, one from the Materials Project in space group P6_3/mmc too but with its atoms arranged differently, lies 8 meV per atom below the crystal.", "The magnetic order is undecided, since the lowest states are too close to rank with confidence."]}, "run_times": {"this_property": ["HSE06 single point with band energies (12 atoms, 162 k-points, bands at 4 k-points, spin-polarised): 96 s on 16 vCPUs (AMD EPYC).", "HSE06 single point with band energies (12 atoms, 162 k-points, bands at 4 k-points, spin-polarised): 69 s on 32 vCPUs (AMD EPYC).", "PBEsol+U single point, 5 runs (12 atoms, 25 k-points, spin-polarised): 7 to 72 s each on 4 vCPUs, summing to 2.7 min.", "PBEsol+U search for the lowest filling of the orbitals (12 atoms, 25 k-points, spin-polarised, light settings): 3.7 min on 4 vCPUs (AMD EPYC).", "PBEsol+U single point, 3 runs (12 atoms, 25 k-points, spin-polarised): 18 to 24 s each on 4 vCPUs (Intel Xeon), summing to 64 s.", "Together these used 92 vCPU-minutes."]}}